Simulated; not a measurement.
{"formula": "RbMnCr2O8", "space_group": "P-1", "property": "Bader charges", "method": {"name": "r²SCAN+U (U = 1.7 eV on Mn and 1 eV on Cr), with Bader's analysis of the density", "program": "our DFT code", "known_error": "In our tests on over 100 crystals, our DFT code's and VASP's mean charges of an element differed by 0.01 e in the median, and by about 0.3 e at most, in perchlorates, where our DFT code's match a calculation with all the electrons."}, "notes": ["Sites are numbered by element in the order of the structure's list, and are given only where an element's atoms differ by 0.05 e or more.", "A Bader charge is not an oxidation state: in a salt it's usually smaller, and in an alloy it also counts how the atoms share the space.", "Our own script averages the atoms' charges, and gives any maximum of the density on a bond between two like atoms of a non-metal or metalloid to those atoms.", "The remaining notes are on the crystal's structure and ground state.", "In our tests on oxides, the gap in r²SCAN with a U missed measured ones by 0.5 eV on average, and was about as often too wide as too narrow.", "r²SCAN+U can choose the wrong magnetic order, or give one to a crystal that really has none."], "structure": {"cell": {"a": 4.994, "b": 5.133, "c": 8.074, "alpha": 82.73, "beta": 85.32, "gamma": 66.44}, "sites": [["Rb", "1a", 0, 0, 0], ["Mn", "1b", 0, 0, 0.5], ["Cr", "2i", 0.3865, 0.3718, 0.3025], ["O", "2i", 0.2476, 0.7929, 0.6801], ["O", "2i", 0.2215, 0.2304, 0.4507], ["O", "2i", 0.2781, 0.7114, 0.3238], ["O", "2i", 0.3095, 0.3375, 0.1205]], "relaxed_in": "r²SCAN+U (U = 1.7 eV on Mn and 1 eV on Cr)", "starting_structure": "a calculated one from the Open Quantum Materials Database"}, "values": {"mean_charges_e": {"Rb": 0.92, "Mn": 1.95, "Cr": 2.21, "O": -0.91}, "charges_of_unlike_sites_e": {"O1": -0.99, "O2": -0.92, "O3": -0.92, "O4": -0.81}, "mean_basin_volumes_Å3": {"Rb": 26.2, "Mn": 7.7, "Cr": 7.3, "O": 16.5}}, "ground_state": {"method": "r²SCAN+U", "program": "our DFT code", "energy_above_hull_meV_per_atom": 11, "magnetic_order": "antiferromagnetic"}, "notes_on_the_results": {"notes": ["The basins leave out 4% of the cell, where the density is under 0.001 electrons per bohr³."]}, "run_times": {"this_property": ["Our DFT code, r²SCAN+U single point with Bader charges (24 atoms, 112 k-points, spin-polarised): 1.9 min on 16 vCPUs (Intel Xeon)."]}}